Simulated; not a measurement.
{"step": "CH2C(C)O* → CHC(C)O* + H*", "face": "Rh(211)", "about": "Part of a network of reactions for the thermal atomic layer deposition of Rh on itself. The slab was cut from the crystal at rev-vdW-DF2's lattice (a = 3.811 Å), and is 8.4 Å thick, with its lowest 50% of atoms held. It has (111) terraces three atoms wide, between (100) steps. In rev-vdW-DF2's tests of this slab with Cl, CO and an adatom, a finer k-mesh than the energies' moved an energy of adsorption by up to 0.02 eV (1.3%), a wider cell (where the site was the same) by 0.006 eV (0.4%), and more held layers by 0.03 eV (1.7%), where the percentages are of those energies' mean size. The clean slab has no moment in rev-vdW-DF2, but r²SCAN+rVV10 has a magnetic state that is 2 meV an atom lower, which isn't used.", "method": "Plane-wave PAW DFT in our DFT code. rev-vdW-DF2 made the structures and vibrations, from starts that learned potentials proposed, and r²SCAN+rVV10, optB88-vdW and RPBE are single points on those structures. optB88-vdW is close kin to rev-vdW-DF2, so their agreement shows little, and RPBE has no dispersion, so it binds large fragments too weakly. A star marks what is adsorbed. Each fragment is alone in its cell on a clean face, where a film that grows is crowded and rough. Energies are electronic, with no zero-point energy unless they say so. The slab is Rh72, with its lowest 36 atoms held, in a cell of 1.07 nm² by 25 Å, with a dipole correction. Its k-mesh is 2×2 shifted for structures and 3×3 for energies, which are extrapolated from a Gaussian smearing of 0.2 eV. Each energy had a search for lower electronic states. rev-vdW-DF2's also tested for a magnet, and the other methods have spin only where it found one. Wavenumbers are with the slab held still, so by the reduced mass the stretch of a bond to one of its atoms is too low, by up to about half where that atom is much the lighter. Reactants and products are each at their lowest found, and apart, from runs that aren't among those timed here. Atoms count as bonded within 1.22 times the sum of their covalent radii plus 0.1 Å, and hollows of different stacking aren't told apart.", "search": "The learned potential PET-MAD began 18 scans and 40 guesses with the bonds half made, and refined the lowest, which it also tried at 24 other places. Another learned potential climbed from 32 copies of the lowest tops. DFT tried 2 of the lowest paths, and a lower one may exist. Moves between sites and conformers are taken to be faster than the step. One calculator jumped between all these structures, which is the likely cause of any warning on its trajectory's energy.", "known_errors": ["Against 15 barriers of small molecules on Ru, Rh, Ir and NiAl, derived from measurements (three are those of functionals that match molecular beams, one of them RPBE), the mean absolute error was 0.41 eV (46% of the mean size) in rev-vdW-DF2, 0.50 (55%) in r²SCAN+rVV10, 0.35 (39%) in optB88-vdW and 0.16 (18%) in RPBE. On average rev-vdW-DF2 put the 7 from the gas 0.56 eV (77%) too low, the 5 splittings on the surface 0.29 eV (31%) too low and the 3 recombinations 0.28 eV (22%) too high. In rev-vdW-DF2, 29 differences between them of over 0.2 eV (0.87 on average) were 58% off, and 86% had the right sign. So rev-vdW-DF2 missed our pass mark (0.2 eV and 25%, with differences under 50% off and 85% right in sign). RPBE met it. Trends between faces are barely tested. No measured case had a halogen, a precursor or a large ligand, or was on Mo or a silicide.", "A random 162 steps were searched again on PET-MAD alone, about three times as hard and from another seed. In rev-vdW-DF2 its top was over 0.1 eV lower (about 14% of a typical barrier) in 24, and that much higher in 11. Only 10 of the lower ones were converged saddles that lead to the products, and those were at most 0.5 eV lower.", "As a test of the program alone, VASP made r²SCAN+rVV10 single points on the same structures for 1099 steps of smaller fragments without spin. Its barriers differed from our DFT code's by a mean 0.004 eV (0.6% of their mean size), and by at most 0.03."], "outcome": "The top is a saddle that was converged on DFT's forces, with a negative curvature along its mode. DFT relaxations from its two sides gave the structures before and after it. Those could stop at 0.05 eV/Å, so either may be a shelf and no true minimum.", "top_above_the_reactants_eV": {"rev-vdW-DF2": 0.78, "r²SCAN+rVV10": 0.82, "optB88-vdW": 0.81, "RPBE": 0.66, "range": "0.16 eV, 21% of their mean size (0.04 eV without RPBE)"}, "reaction_energy_eV": {"rev-vdW-DF2": 0.1, "r²SCAN+rVV10": 0.09, "optB88-vdW": 0.13, "RPBE": -0.02, "range": "0.15 eV, of values near zero (0.04 eV without RPBE)", "signs": "too near zero to tell"}, "rates": {"about": "By transition-state theory, at kT/h over the highest in free energy of the top and the two sides, with no tunnelling, diffusion or count of equivalent paths. Where two fragments meet, a constant is per site, and is to be multiplied by both coverages. The adsorbate's atoms vibrate harmonically on a rigid slab, with imaginary modes and those under 50 cm⁻¹ raised to that, which understates the entropy of what is loosely bound.", "°C": [200, 300, 400], "forward": {"rev-vdW-DF2_zero_point_change_to_the_top_eV": -0.15, "rev-vdW-DF2_prefactor_over_the_top_at_300_°C_per_s": "2.9e+13", "log10_rate_constant_per_s": {"rev-vdW-DF2": [6.7, 8.0, 8.9], "r²SCAN+rVV10": [6.3, 7.6, 8.6], "optB88-vdW": [6.3, 7.7, 8.6], "RPBE": [8.0, 9.0, 9.8], "range": [1.7, 1.4, 1.2], "range_without_RPBE": [0.4, 0.4, 0.3]}}, "backward": {"rev-vdW-DF2_zero_point_change_to_the_top_eV": -0.01, "rev-vdW-DF2_prefactor_over_the_top_at_300_°C_per_s": "8.6e+12", "log10_rate_constant_per_s": {"rev-vdW-DF2": [5.8, 7.1, 8.0], "r²SCAN+rVV10": [5.2, 6.6, 7.6], "optB88-vdW": [5.6, 6.9, 7.9], "RPBE": [5.7, 7.0, 7.9], "range": [0.6, 0.5, 0.4], "range_without_RPBE": [0.6, 0.5, 0.4]}}}, "in_rev-vdW-DF2": {"apart": {"CH2C(C)O*": "C to 3 Rh; C to 2 Rh; C to 1 Rh; O to 1 Rh", "CHC(C)O*": "C to 3 Rh; C to 2 Rh", "H*": "H to 2 Rh"}, "along_the_path": {"before": {"eV_against_the_top_on_the_structures_mesh": -0.25, "parting_C3–H5_Å": 1.16, "bonded": "C to 3 Rh; C to 2 Rh; H to 1 Rh"}, "top": {"eV_against_the_top_on_the_structures_mesh": 0.0, "parting_C3–H5_Å": 1.59, "bonded": "C to 3 Rh; C to 2 Rh; H to 1 Rh"}, "after": {"eV_against_the_top_on_the_structures_mesh": -0.64, "parting_C3–H5_Å": 2.79, "bonded": "C to 3 Rh; C to 2 Rh; H to 2 Rh"}}, "at_the_top": {"bonds_to_the_slab_Å": {"C1–Rh(s)": [1.94, 2.0, 2.01], "C3–Rh(s)": [2.06, 2.1], "H5–Rh(s)": [1.62]}, "own_bonds_Å": {"C1–C2": 1.49, "C2–C3": 1.5, "C3–H4": 1.1, "C2–O6": 1.22}, "bader_charge_e": -0.59, "bader_charges_e": {"C1": -0.34, "C2": 0.99, "C3": -0.25, "H4": 0.07, "H5": 0.01, "O6": -1.06}, "work_function_eV": {"clean": 5.15, "with_it": 5.51}, "d_band_centre_of_the_bonded_atoms_when_clean_eV": -1.76, "largest_move_of_a_slab_atom_Å": 0.12, "wavenumbers_cm-1": "812i 57 185 274 309 375 399 434 612 628 684 901 927 1067 1125 1603 1857 2962", "structure_Å": "C1 0.00 0.00 0.12; C2 -0.22 -0.57 1.48; C3 -1.30 -1.61 1.50; H4 -1.43 -2.07 2.49; H5 -2.63 -0.76 1.64; O6 0.45 -0.26 2.45; Rh(s) -1.36 0.51 -1.26; Rh(s) 0.75 -1.21 -1.29; Rh(s) 1.12 1.40 -0.63; Rh(s) -2.82 -1.25 0.10; Rh(s) -0.74 -2.98 0.06"}}, "run_times": ["a search for a fragment's poses with the learned potential PET-MAD (78 atoms): 452 s on 16 vCPUs (AMD EPYC).", "a search for a step's saddles with the learned potential PET-MAD (78 atoms): 934 s on 16 vCPUs (Intel Xeon).", "rev-vdW-DF2 search for a saddle and its ends in our DFT code, with the learned potential PET-MAD choosing the steps (78 atoms): 667 s on 16 vCPUs (Intel Xeon).", "rev-vdW-DF2 relaxation of a slab in our DFT code (72 atoms): 34 s on 16 vCPUs (AMD EPYC).", "rev-vdW-DF2 single point on a slab in our DFT code, with a search for lower electronic states, 3 runs (72 to 78 atoms): 25 to 474 s each on 16 vCPUs (AMD EPYC, Intel Xeon).", "r²SCAN+rVV10 single point on a slab in our DFT code, with a search for lower electronic states, 2 runs (72 to 78 atoms): 122 to 178 s each on 16 vCPUs (AMD EPYC).", "optB88-vdW single point on a slab in our DFT code, with a search for lower electronic states, 2 runs (72 to 78 atoms): 38 to 77 s each on 16 vCPUs (AMD EPYC).", "RPBE single point on a slab in our DFT code, with a search for lower electronic states, 2 runs (72 to 78 atoms): 29 to 44 s each on 16 vCPUs (AMD EPYC).", "searches for saddles and their ends with a learned potential, and not DFT (78 atoms): 18 s on one shared H100.", "rev-vdW-DF2 force constants of an adsorbate by finite differences in our DFT code (78 atoms): 2,045 s on 16 vCPUs (Intel Xeon)."]}